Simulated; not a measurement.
{"formula": "ScMn2", "space_group": "P6_3/mmc", "property": "formation and cohesive energy", "units": {"formation energy": "eV per atom", "cohesive energy": "eV per atom"}, "notes": ["These energies are for 0 K, without zero-point motion, and without spin–orbit coupling unless their method names it.", "The starting structure is a calculated one from the Materials Project, with 12 atoms in the primitive cell.", "Each ground state has the lowest of a few collinear magnetic orders, which needn't be the real crystal's.", "A method without structure_from relaxed the crystal itself. Its time sums all of its runs on this crystal, with any search of magnetic orders. A method with structure_from starts from that ground state, whose runs its time leaves out, and so does one with relaxed_again_from, which then relaxes the crystal by its own method. Runs on elements and free atoms, which many crystals share, are mostly left out too. Machines differ, so like runs' times can differ severalfold. K-points are counted before symmetry."], "calculated": {"learned potentials": [{"method": "MACE-MPA-0 (a learned potential that was trained on PBE), at its own relaxed structure and not DFT's", "program": "UPET 0.3.1; MACE 0.3.16; ASE 3.30", "values": {"formation energy": -0.142}, "vCPU_hours": 0.49, "longest_run": "The learned potentials MACE-MPA-0, PET-MAD, PET-OMat and PET-OMATPES, relaxation in each (32 atoms): 66 s on 4 vCPUs (Intel Xeon)", "time_is_shared_with": ["PET-OMATPES", "PET-OMat"]}, {"method": "PET-OMat (a learned potential that was trained on PBE), at its own relaxed structure and not DFT's", "program": "UPET 0.3.1; MACE 0.3.16; ASE 3.30", "values": {"formation energy": -0.129}, "vCPU_hours": 0.49, "longest_run": "The learned potentials MACE-MPA-0, PET-MAD, PET-OMat and PET-OMATPES, relaxation in each (32 atoms): 66 s on 4 vCPUs (Intel Xeon)", "time_is_shared_with": ["PET-OMATPES", "MACE-MPA-0"]}, {"method": "PET-OMATPES (a learned potential that was trained on r²SCAN), at its own relaxed structure and not DFT's", "program": "UPET 0.3.1; MACE 0.3.16; ASE 3.30", "notes": ["In our tests against r²SCAN, PET-OMATPES's formation energies were typically 0.05 eV too low for each Mn (with a scatter of 0.07)."], "values": {"formation energy": -0.182}, "vCPU_hours": 0.49, "longest_run": "The learned potentials MACE-MPA-0, PET-MAD, PET-OMat and PET-OMATPES, relaxation in each (32 atoms): 66 s on 4 vCPUs (Intel Xeon)", "time_is_shared_with": ["PET-OMat", "MACE-MPA-0"]}], "the local density approximation": [{"method": "LDA", "program": "our DFT code", "notes": ["Its PAW files were made for PBE, and in tests two programs' LDA formation energies typically differed by 0.01 eV per atom, and by 0.02 in oxides."], "values": {"formation energy": -0.145}, "magnetic_order": "none", "vCPU_hours": 2.9, "longest_run": "Our DFT code, LDA single point (24 atoms, 120 k-points, spin-polarised, light settings): 3.0 min on 16 vCPUs (AMD EPYC)"}], "GGAs": [{"method": "AM05", "program": "VASP 6.6.1", "values": {"formation energy": -0.165}, "magnetic_order": "none, undecided", "notes_on_the_results": {"notes": ["Its formation energy is from hcp Sc (space group P6_3/mmc) and fcc Mn (space group Fm-3m, not its usual form)."]}}, {"method": "BLYP", "program": "our DFT code", "values": {"formation energy": -0.187}, "magnetic_order": "antiferromagnetic", "vCPU_hours": 12, "longest_run": "Our DFT code, BLYP single point (24 atoms, 120 k-points, spin-polarised, light settings): 3.7 min on 16 vCPUs (AMD EPYC)"}, {"method": "PBE", "program": "VASP 6.6.1", "values": {"formation energy": -0.134}, "magnetic_order": "antiferromagnetic"}, {"method": "PBE", "program": "our DFT code", "values": {"formation energy": -0.132}, "magnetic_order": "antiferromagnetic", "vCPU_hours": 7.7, "longest_run": "Our DFT code, PBE single point (24 atoms, 120 k-points, spin-polarised, light settings): 7.6 min on 16 vCPUs (Intel Xeon)"}, {"method": "PBEsol", "program": "our DFT code", "values": {"formation energy": -0.127}, "magnetic_order": "antiferromagnetic, undecided", "vCPU_hours": 3.8, "longest_run": "Our DFT code, PBEsol single point (24 atoms, 120 k-points, spin-polarised, light settings): 2.0 min on 16 vCPUs (AMD EPYC)"}, {"method": "PBEsol", "program": "VASP 6.6.1", "values": {"formation energy": -0.128}, "magnetic_order": "antiferromagnetic, undecided"}, {"method": "revPBE", "program": "our DFT code", "values": {"formation energy": -0.126}, "magnetic_order": "ferrimagnetic", "vCPU_hours": 19, "longest_run": "Our DFT code, revPBE single point (12 atoms, 245 k-points, spin-polarised, light settings): 5.0 min on 16 vCPUs (AMD EPYC)", "notes_on_the_results": {"notes": ["Its formation energy is from hcp Sc (space group P6_3/mmc, ferromagnetic in revPBE, unlike the real metal) and α-Mn (space group I-43m, taken as ferrimagnetic, unlike the real metal)."]}}, {"method": "RPBE", "program": "our DFT code", "values": {"formation energy": -0.131}, "magnetic_order": "ferrimagnetic", "vCPU_hours": 20, "longest_run": "Our DFT code, RPBE single point (12 atoms, 245 k-points, spin-polarised, light settings): 9.9 min on 4 vCPUs (Intel Xeon)", "notes_on_the_results": {"notes": ["Its formation energy is from hcp Sc (space group P6_3/mmc, ferromagnetic in RPBE, unlike the real metal) and α-Mn (space group I-43m, taken as ferrimagnetic, unlike the real metal)."]}}], "GGAs with dispersion forces": [{"method": "BEEF-vdW", "program": "VASP 6.6.1", "values": {"formation energy": -0.152}, "magnetic_order": "ferrimagnetic", "notes_on_the_results": {"notes": ["Its formation energy is from hcp Sc (space group P6_3/mmc, ferromagnetic in BEEF-vdW, unlike the real metal) and α-Mn (space group I-43m, taken as ferrimagnetic, unlike the real metal)."]}}, {"method": "optB86b-vdW", "program": "VASP 6.6.1", "values": {"formation energy": -0.193}, "magnetic_order": "antiferromagnetic"}, {"method": "optB88-vdW", "program": "VASP 6.6.1", "values": {"formation energy": -0.214}, "magnetic_order": "antiferromagnetic"}, {"method": "PBE+D3", "program": "our DFT code", "values": {"formation energy": -0.202}, "magnetic_order": "antiferromagnetic", "vCPU_hours": 5.1, "longest_run": "Our DFT code, PBE+D3 single point (24 atoms, 120 k-points, spin-polarised, light settings): 2.7 min on 16 vCPUs (AMD EPYC)"}, {"method": "rev-vdW-DF2", "program": "VASP 6.6.1", "values": {"formation energy": -0.199}, "magnetic_order": "antiferromagnetic"}, {"method": "revPBE+D3", "program": "our DFT code", "values": {"formation energy": -0.208}, "magnetic_order": "antiferromagnetic", "vCPU_hours": 4.6, "longest_run": "Our DFT code, revPBE+D3 single point (24 atoms, 120 k-points, spin-polarised, light settings): 2.0 min on 16 vCPUs (AMD EPYC)"}, {"method": "rVV10", "program": "VASP 6.6.1", "values": {"formation energy": -0.182}, "magnetic_order": "antiferromagnetic"}, {"method": "vdW-DF-cx", "program": "VASP 6.6.1", "values": {"formation energy": -0.188}, "magnetic_order": "antiferromagnetic", "notes_on_the_results": {"notes": ["Its formation energy is from hcp Sc (space group P6_3/mmc) and antiferromagnetic fcc Mn (space group Fm-3m, not its usual form)."]}}, {"method": "vdW-DF2", "program": "VASP 6.6.1", "values": {"formation energy": -0.21}, "magnetic_order": "antiferromagnetic"}, {"method": "vdW-DF3-opt2", "program": "VASP 6.6.1", "values": {"formation energy": -0.201}, "magnetic_order": "antiferromagnetic", "notes_on_the_results": {"notes": ["Its formation energy is from hcp Sc (space group P6_3/mmc) and antiferromagnetic fcc Mn (space group Fm-3m, not its usual form)."]}}, {"method": "BEEF-vdW, with its ensemble's spread", "program": "VASP 6.6.1", "relaxed_again_from": "r²SCAN", "magnetic_order_of_its_ground_state": "ferrimagnetic", "uncertainty_of_the_calculation": {"formation energy": 0.07}, "values": {"formation energy": -0.151}}], "meta-GGAs": [{"method": "LAK", "program": "VASP 6.6.1", "values": {"formation energy": -0.109}, "magnetic_order": "antiferromagnetic", "notes_on_the_results": {"notes": ["Its formation energy is from hcp Sc (space group P6_3/mmc, ferromagnetic in LAK, unlike the real metal) and antiferromagnetic δ-Mn (space group Im-3m, not its usual form)."]}}, {"method": "MS2", "program": "VASP 6.6.1", "notes": ["In our tests on magnetic metals, MS2's runs in VASP on one structure settled in states up to 0.17 eV per atom apart."], "values": {"formation energy": -0.094}, "magnetic_order": "ferrimagnetic", "notes_on_the_results": {"notes": ["Its formation energy is from hcp Sc (space group P6_3/mmc, ferromagnetic in MS2, unlike the real metal) and antiferromagnetic distorted δ-Mn (space group I4/mmm, not its usual form)."]}}, {"method": "revTPSS", "program": "VASP 6.6.1", "notes": ["In our tests this functional took one or more elements, which it isn't run on, to energies that seem too low by over 0.1 eV per atom. A compound could do the same."], "values": {"formation energy": -0.118}, "magnetic_order": "antiferromagnetic"}, {"method": "r²SCAN", "program": "our DFT code", "values": {"formation energy": -0.131, "cohesive energy": 3.63}, "magnetic_order": "ferrimagnetic", "vCPU_hours": 7.4, "longest_run": "Our DFT code, r²SCAN single point (12 atoms, 75 k-points, spin-polarised): 3.2 min on 4 vCPUs (AMD EPYC)", "notes_on_the_results": {"notes": ["Its formation energy is from hcp Sc (space group P6_3/mmc, ferromagnetic in r²SCAN, unlike the real metal; the moments lower it by about 40 meV per atom) and antiferromagnetic δ-Mn (space group Im-3m, lower in r²SCAN than its usual form)."]}}, {"method": "r²SCAN", "program": "VASP 6.6.1", "values": {"formation energy": -0.129, "cohesive energy": 3.62}, "magnetic_order": "antiferromagnetic", "notes_on_the_results": {"notes": ["Its formation energy is from hcp Sc (space group P6_3/mmc, ferromagnetic in r²SCAN, unlike the real metal; the moments lower it by about 40 meV per atom) and antiferromagnetic δ-Mn (space group Im-3m, lower in r²SCAN than its usual form)."]}}, {"method": "r²SCAN+D3", "program": "our DFT code", "values": {"formation energy": -0.144}, "magnetic_order": "ferrimagnetic", "vCPU_hours": 6.5, "longest_run": "Our DFT code, r²SCAN+D3 single point (12 atoms, 75 k-points, spin-polarised): 2.3 min on 4 vCPUs (AMD EPYC)", "notes_on_the_results": {"notes": ["Its formation energy is from hcp Sc (space group P6_3/mmc, ferromagnetic in r²SCAN+D3, unlike the real metal; the moments lower it by about 40 meV per atom) and antiferromagnetic δ-Mn (space group Im-3m, not its usual form)."]}}, {"method": "r²SCAN+D4", "program": "our DFT code", "values": {"formation energy": -0.136}, "magnetic_order": "ferrimagnetic", "vCPU_hours": 6.5, "longest_run": "Our DFT code, r²SCAN+D4 single point (12 atoms, 75 k-points, spin-polarised): 2.1 min on 4 vCPUs (AMD EPYC)", "notes_on_the_results": {"notes": ["Its formation energy is from hcp Sc (space group P6_3/mmc, ferromagnetic in r²SCAN+D4, unlike the real metal; the moments lower it by about 40 meV per atom) and antiferromagnetic δ-Mn (space group Im-3m, not its usual form)."]}}, {"method": "r²SCAN+rVV10", "program": "our DFT code", "values": {"formation energy": -0.136, "cohesive energy": 3.85}, "magnetic_order": "ferrimagnetic", "vCPU_hours": 7.7, "longest_run": "Our DFT code, r²SCAN+rVV10 single point (12 atoms, 75 k-points, spin-polarised): 2.5 min on 4 vCPUs (AMD EPYC)", "notes_on_the_results": {"notes": ["Its formation energy is from hcp Sc (space group P6_3/mmc, ferromagnetic in r²SCAN+rVV10, unlike the real metal; the moments lower it by about 40 meV per atom) and antiferromagnetic δ-Mn (space group Im-3m, lower in r²SCAN+rVV10 than its usual form)."]}}, {"method": "SCAN", "program": "VASP 6.6.1", "values": {"formation energy": -0.126}, "magnetic_order": "ferrimagnetic", "notes_on_the_results": {"notes": ["Its formation energy is from hcp Sc (space group P6_3/mmc, ferromagnetic in SCAN, unlike the real metal) and antiferromagnetic δ-Mn (space group Im-3m, not its usual form)."]}}], "hybrid functionals": [{"method": "B3LYP", "program": "our DFT code", "values": {"formation energy": -0.062}, "magnetic_order": "ferrimagnetic", "vCPU_hours": 16, "longest_run": "Our DFT code, B3LYP relaxation (12 atoms, 75 k-points, spin-polarised, 5 steps): 18 min on 16 vCPUs (AMD EPYC)", "notes_on_the_results": {"notes": ["Its formation energy is from hcp Sc (space group P6_3/mmc, ferromagnetic in the lowest state that our search found in B3LYP, unlike the real metal) and antiferromagnetic δ-Mn (space group Im-3m, not its usual form)."]}}, {"method": "HSE06", "program": "our DFT code", "values": {"formation energy": -0.005}, "magnetic_order": "ferrimagnetic", "vCPU_hours": 12, "longest_run": "Our DFT code, HSE06 relaxation (12 atoms, 75 k-points, spin-polarised, 5 steps): 8.6 min on 16 vCPUs (AMD EPYC)", "notes_on_the_results": {"notes": ["Its formation energy is from hcp Sc (space group P6_3/mmc, ferromagnetic in the lowest state that our search found in HSE06, unlike the real metal; the moments lower it by about 60 meV per atom) and antiferromagnetic δ-Mn (space group Im-3m, not its usual form)."]}}, {"method": "HSEsol", "program": "our DFT code", "values": {"formation energy": -0.018}, "magnetic_order": "ferrimagnetic", "vCPU_hours": 15, "longest_run": "Our DFT code, HSEsol relaxation (12 atoms, 75 k-points, spin-polarised, 5 steps): 24 min on 16 vCPUs (Intel Xeon)", "notes_on_the_results": {"notes": ["Its formation energy is from hcp Sc (space group P6_3/mmc, ferromagnetic in the lowest state that our search found in HSEsol, unlike the real metal) and antiferromagnetic δ-Mn (space group Im-3m, not its usual form)."]}}, {"method": "PBE0", "program": "our DFT code", "values": {"formation energy": -0.008}, "magnetic_order": "ferrimagnetic", "vCPU_hours": 13, "longest_run": "Our DFT code, PBE0 relaxation (12 atoms, 75 k-points, spin-polarised, 5 steps): 12 min on 16 vCPUs (AMD EPYC)", "notes_on_the_results": {"notes": ["Its formation energy is from hcp Sc (space group P6_3/mmc, ferromagnetic in the lowest state that our search found in PBE0, unlike the real metal) and antiferromagnetic δ-Mn (space group Im-3m, not its usual form)."]}}, {"method": "r²SCAN0", "program": "our DFT code", "values": {"formation energy": -0.027}, "magnetic_order": "ferrimagnetic", "vCPU_hours": 18, "longest_run": "Our DFT code, r²SCAN0 relaxation (12 atoms, 75 k-points, spin-polarised, 7 steps): 20 min on 16 vCPUs (AMD EPYC)", "notes_on_the_results": {"notes": ["Its formation energy is from hcp Sc (space group P6_3/mmc, ferromagnetic in the lowest state that our search found in r²SCAN0, unlike the real metal) and antiferromagnetic δ-Mn (space group Im-3m, not its usual form)."]}}, {"method": "r²SCANh", "program": "our DFT code", "values": {"formation energy": -0.063}, "magnetic_order": "ferrimagnetic", "vCPU_hours": 12, "longest_run": "Our DFT code, r²SCANh relaxation (12 atoms, 75 k-points, spin-polarised, 6 steps): 11 min on 16 vCPUs (AMD EPYC)", "notes_on_the_results": {"notes": ["Its formation energy is from hcp Sc (space group P6_3/mmc, ferromagnetic in the lowest state that our search found in r²SCANh, unlike the real metal; the moments lower it by about 75 meV per atom) and antiferromagnetic δ-Mn (space group Im-3m, not its usual form)."]}}]}, "without_a_value": [{"methods": ["r²SCAN in ABINIT"], "why": "It gave no result. The electrons did not reach self-consistency."}, {"methods": ["PBE+U in our DFT code"], "why": "Our set-up doesn't run it: PBE+U's Hubbard U and elements' energies were fitted to oxides, and don't hold in an alloy."}, {"methods": ["r²SCAN-L in VASP"], "why": "Our set-up doesn't run it."}, {"methods": ["OFR2 in VASP"], "why": "Our set-up doesn't run it."}, {"methods": ["AFQMC on cohesion, on r²SCAN in our DFT code"], "why": "Our set-up doesn't run it: As it's set up here, AFQMC walks closed shells at one k-point, so it takes only an insulator without moments, and this crystal isn't one."}, {"methods": ["diffusion Monte Carlo on cohesion, on r²SCAN in our DFT code"], "why": "Our set-up doesn't run it: As it's set up here, diffusion Monte Carlo takes only an insulator without moments, and this crystal isn't one."}], "notes_on_the_results": {"notes_on_several_methods": [{"methods": ["BLYP", "PBE", "PBEsol"], "note": "Its formation energy is from hcp Sc (space group P6_3/mmc) and α-Mn (space group I-43m, taken as ferrimagnetic, unlike the real metal)."}, {"methods": ["revPBE", "RPBE", "BEEF-vdW", "BEEF-vdW, with its ensemble's spread", "MS2", "r²SCAN", "r²SCAN+D3", "r²SCAN+D4", "r²SCAN+rVV10", "SCAN", "B3LYP", "HSE06", "HSEsol", "PBE0", "r²SCAN0", "r²SCANh"], "note": "Its relaxed structure has space group Cmcm."}, {"methods": ["optB86b-vdW", "optB88-vdW", "PBE+D3", "rev-vdW-DF2", "revPBE+D3", "rVV10", "vdW-DF2", "revTPSS"], "note": "Its formation energy is from hcp Sc (space group P6_3/mmc) and antiferromagnetic γ-Mn (space group I4/mmm, not its usual form)."}]}}